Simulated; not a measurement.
{"series": "Core levels of the products of the adsorption of Hf(NEt2)4 on hydroxylated amorphous oxides", "what_changes": "the oxide", "about": "These values are gathered from the members' own records, and the series may have further members that aren't given here. A pair of members is compared in the methods that have both. The methods disagree on it if two put it in opposite orders, each by more than any stated margin, and it's otherwise too close to tell if one is within that margin. Signs are counted likewise. A percentage is null where the mean size is within the margin. Agreement between methods doesn't show that they're right.", "quantities": [{"quantity": "Hf 4f7/2 binding energy from the clean face's vacuum level, in eV", "methods_and_checks": ["Plane-wave PAW DFT in VASP 6.6.1, as the difference of total energies with and without a core hole, corrected on a surface for the hole's periodic images. Each functional takes the same structure, which r²SCAN+rVV10 in our DFT code relaxed, mostly from a learned potential's proposal. Each element's binding energies are tied to one measured line, so the functionals' agreement on their size shows little, and it's their changes between members that test them. The runs have a frozen core, and on our test molecules r²SCAN's 2p shifts of Al, Si, P and S were on average 6 to 7% larger than all-electron PySCF's, by up to 0.6 eV, and some metals' were off by as large a share or more. A small shift whose initial- and final-state parts nearly cancel can be off by a larger one. A member with unlike atoms of an element gives the sort that its note names. Unless the quantity names an element, that atom can be of another element from one member to the next, as the one that binds comes first. Outside metals each face has its own zero, its vacuum level, so a change of binding energy between faces includes that of their potentials, and spectra wouldn't show it as it stands. Members can differ in their site and coverage, and their own records have the known errors."], "members": [{"member": "amorphous Al₂O₃ with 7.2 OH per nm²", "note": "4f7/2 of Hf in C16H41HfN4, bonded to 4 N, and to O of the surface; its sort is unchecked against measurements", "r²SCAN": 20.04, "HSE06": 20.03, "PBEsol": 19.73}, {"member": "amorphous SiO₂ with 4.1 OH per nm²", "note": "4f7/2 of Hf in C16H41HfN4, bonded to 4 N, and to O of the surface; its sort is unchecked against measurements", "r²SCAN": 20.63, "HSE06": 20.63, "PBEsol": 20.3}], "agreement": {"margin": 0.1, "all methods": {"on_each_member's_sign": {"agree": 2, "disagree": 0}, "on_each_pair's_order": {"agree": 1, "disagree": 0}}, "HSE06 against r²SCAN": {"on_each_member's_sign": {"agree": 2, "disagree": 0}, "on_each_pair's_order": {"agree": 1, "disagree": 0}, "mean_difference": -0.005, "mean_absolute_difference_as_percent_of_the_mean_size": 0.0, "mean_absolute_difference_in_changes_between_members_as_percent_of_their_mean_size": 1.7}, "PBEsol against r²SCAN": {"on_each_member's_sign": {"agree": 2, "disagree": 0}, "on_each_pair's_order": {"agree": 1, "disagree": 0}, "mean_difference": -0.32, "mean_absolute_difference_as_percent_of_the_mean_size": 1.6, "mean_absolute_difference_in_changes_between_members_as_percent_of_their_mean_size": 3.4}}}, {"quantity": "shift from free Hf(NEt2)4's Hf bonded to 4 N, in eV", "methods_and_checks": ["Plane-wave PAW DFT in VASP 6.6.1, as the difference of total energies with and without a core hole, corrected on a surface for the hole's periodic images. Each functional takes the same structure, which r²SCAN+rVV10 in our DFT code relaxed, mostly from a learned potential's proposal. Each element's binding energies are tied to one measured line, so the functionals' agreement on their size shows little, and it's their changes between members that test them. The runs have a frozen core, and on our test molecules r²SCAN's 2p shifts of Al, Si, P and S were on average 6 to 7% larger than all-electron PySCF's, by up to 0.6 eV, and some metals' were off by as large a share or more. A small shift whose initial- and final-state parts nearly cancel can be off by a larger one. A member with unlike atoms of an element gives the sort that its note names. Unless the quantity names an element, that atom can be of another element from one member to the next, as the one that binds comes first. Outside metals each face has its own zero, its vacuum level, so a change of binding energy between faces includes that of their potentials, and spectra wouldn't show it as it stands. Members can differ in their site and coverage, and their own records have the known errors."], "members": [{"member": "amorphous Al₂O₃ with 7.2 OH per nm²", "note": "4f7/2 of Hf in C16H41HfN4, bonded to 4 N, and to O of the surface; counted from free Hf(NEt2)4's Hf bonded to 4 N; its sort is unchecked against measurements", "r²SCAN": -0.01, "HSE06": -0.02, "PBEsol": -0.05}, {"member": "amorphous SiO₂ with 4.1 OH per nm²", "note": "4f7/2 of Hf in C16H41HfN4, bonded to 4 N, and to O of the surface; counted from free Hf(NEt2)4's Hf bonded to 4 N; its sort is unchecked against measurements", "r²SCAN": 0.58, "HSE06": 0.58, "PBEsol": 0.52}], "agreement": {"margin": 0.1, "all methods": {"on_each_member's_sign": {"agree": 1, "disagree": 0, "too_close_to_tell": 1}, "on_each_pair's_order": {"agree": 1, "disagree": 0}}, "HSE06 against r²SCAN": {"on_each_member's_sign": {"agree": 1, "disagree": 0, "too_close_to_tell": 1}, "on_each_pair's_order": {"agree": 1, "disagree": 0}, "mean_difference": -0.005, "mean_absolute_difference_as_percent_of_the_mean_size": 1.7, "mean_absolute_difference_in_changes_between_members_as_percent_of_their_mean_size": 1.7}, "PBEsol against r²SCAN": {"on_each_member's_sign": {"agree": 1, "disagree": 0, "too_close_to_tell": 1}, "on_each_pair's_order": {"agree": 1, "disagree": 0}, "mean_difference": -0.05, "mean_absolute_difference_as_percent_of_the_mean_size": 16.9, "mean_absolute_difference_in_changes_between_members_as_percent_of_their_mean_size": 3.4}}}, {"quantity": "N 1s binding energy from the clean face's vacuum level, in eV", "methods_and_checks": ["Plane-wave PAW DFT in VASP 6.6.1, as the difference of total energies with and without a core hole, corrected on a surface for the hole's periodic images. Each functional takes the same structure, which r²SCAN+rVV10 in our DFT code relaxed, mostly from a learned potential's proposal. Each element's binding energies are tied to one measured line, so the functionals' agreement on their size shows little, and it's their changes between members that test them. The runs have a frozen core, and on our test molecules r²SCAN's 2p shifts of Al, Si, P and S were on average 6 to 7% larger than all-electron PySCF's, by up to 0.6 eV, and some metals' were off by as large a share or more. A small shift whose initial- and final-state parts nearly cancel can be off by a larger one. A member with unlike atoms of an element gives the sort that its note names. Unless the quantity names an element, that atom can be of another element from one member to the next, as the one that binds comes first. Outside metals each face has its own zero, its vacuum level, so a change of binding energy between faces includes that of their potentials, and spectra wouldn't show it as it stands. Members can differ in their site and coverage, and their own records have the known errors."], "members": [{"member": "amorphous Al₂O₃ with 7.2 OH per nm²", "note": "1s of N in C16H41HfN4, bonded to H, 2 C and Hf; its sort is unchecked against measurements", "r²SCAN": 404.24, "HSE06": 404.3, "PBEsol": 404.27}, {"member": "amorphous SiO₂ with 4.1 OH per nm²", "note": "1s of N in C16H41HfN4, bonded to 2 C and Hf; the mean of 2 at 402.39 and 1 at 402.86 in r²SCAN; its sort is unchecked against measurements", "r²SCAN": 402.55, "HSE06": 402.59, "PBEsol": 402.72}], "agreement": {"margin": 0.1, "all methods": {"on_each_member's_sign": {"agree": 2, "disagree": 0}, "on_each_pair's_order": {"agree": 1, "disagree": 0}}, "HSE06 against r²SCAN": {"on_each_member's_sign": {"agree": 2, "disagree": 0}, "on_each_pair's_order": {"agree": 1, "disagree": 0}, "mean_difference": 0.05, "mean_absolute_difference_as_percent_of_the_mean_size": 0.0, "mean_absolute_difference_in_changes_between_members_as_percent_of_their_mean_size": 1.2}, "PBEsol against r²SCAN": {"on_each_member's_sign": {"agree": 2, "disagree": 0}, "on_each_pair's_order": {"agree": 1, "disagree": 0}, "mean_difference": 0.1, "mean_absolute_difference_as_percent_of_the_mean_size": 0.0, "mean_absolute_difference_in_changes_between_members_as_percent_of_their_mean_size": 8.3}}}, {"quantity": "shift from free Hf(NEt2)4's N bonded to 2 C and Hf, in eV", "methods_and_checks": ["Plane-wave PAW DFT in VASP 6.6.1, as the difference of total energies with and without a core hole, corrected on a surface for the hole's periodic images. Each functional takes the same structure, which r²SCAN+rVV10 in our DFT code relaxed, mostly from a learned potential's proposal. Each element's binding energies are tied to one measured line, so the functionals' agreement on their size shows little, and it's their changes between members that test them. The runs have a frozen core, and on our test molecules r²SCAN's 2p shifts of Al, Si, P and S were on average 6 to 7% larger than all-electron PySCF's, by up to 0.6 eV, and some metals' were off by as large a share or more. A small shift whose initial- and final-state parts nearly cancel can be off by a larger one. A member with unlike atoms of an element gives the sort that its note names. Unless the quantity names an element, that atom can be of another element from one member to the next, as the one that binds comes first. Outside metals each face has its own zero, its vacuum level, so a change of binding energy between faces includes that of their potentials, and spectra wouldn't show it as it stands. Members can differ in their site and coverage, and their own records have the known errors."], "members": [{"member": "amorphous Al₂O₃ with 7.2 OH per nm²", "note": "1s of N in C16H41HfN4, bonded to H, 2 C and Hf; counted from free Hf(NEt2)4's N bonded to 2 C and Hf; its sort is unchecked against measurements", "r²SCAN": 1.7, "HSE06": 1.69, "PBEsol": 1.54}, {"member": "amorphous SiO₂ with 4.1 OH per nm²", "note": "1s of N in C16H41HfN4, bonded to 2 C and Hf; the mean of 2 at -0.15 and 1 at 0.31 in r²SCAN; counted from free Hf(NEt2)4's N bonded to 2 C and Hf; its sort is unchecked against measurements", "r²SCAN": 0.0, "HSE06": -0.03, "PBEsol": -0.02}], "agreement": {"margin": 0.1, "all methods": {"on_each_member's_sign": {"agree": 1, "disagree": 0, "too_close_to_tell": 1}, "on_each_pair's_order": {"agree": 1, "disagree": 0}}, "HSE06 against r²SCAN": {"on_each_member's_sign": {"agree": 1, "disagree": 0, "too_close_to_tell": 1}, "on_each_pair's_order": {"agree": 1, "disagree": 0}, "mean_difference": -0.02, "mean_absolute_difference_as_percent_of_the_mean_size": 2.4, "mean_absolute_difference_in_changes_between_members_as_percent_of_their_mean_size": 1.2}, "PBEsol against r²SCAN": {"on_each_member's_sign": {"agree": 1, "disagree": 0, "too_close_to_tell": 1}, "on_each_pair's_order": {"agree": 1, "disagree": 0}, "mean_difference": -0.09, "mean_absolute_difference_as_percent_of_the_mean_size": 10.6, "mean_absolute_difference_in_changes_between_members_as_percent_of_their_mean_size": 8.2}}}, {"quantity": "C 1s binding energy from the clean face's vacuum level, in eV", "methods_and_checks": ["Plane-wave PAW DFT in VASP 6.6.1, as the difference of total energies with and without a core hole, corrected on a surface for the hole's periodic images. Each functional takes the same structure, which r²SCAN+rVV10 in our DFT code relaxed, mostly from a learned potential's proposal. Each element's binding energies are tied to one measured line, so the functionals' agreement on their size shows little, and it's their changes between members that test them. The runs have a frozen core, and on our test molecules r²SCAN's 2p shifts of Al, Si, P and S were on average 6 to 7% larger than all-electron PySCF's, by up to 0.6 eV, and some metals' were off by as large a share or more. A small shift whose initial- and final-state parts nearly cancel can be off by a larger one. A member with unlike atoms of an element gives the sort that its note names. Unless the quantity names an element, that atom can be of another element from one member to the next, as the one that binds comes first. Outside metals each face has its own zero, its vacuum level, so a change of binding energy between faces includes that of their potentials, and spectra wouldn't show it as it stands. Members can differ in their site and coverage, and their own records have the known errors."], "members": [{"member": "amorphous Al₂O₃ with 7.2 OH per nm²", "note": "1s of C in C16H41HfN4, bonded to 2 H, N and C; the mean of 1 at 290.08 and 7 at 290.35 in r²SCAN; its sort is unchecked against measurements", "r²SCAN": 290.31, "HSE06": 290.36, "PBEsol": 290.31}, {"member": "amorphous SiO₂ with 4.1 OH per nm²", "note": "1s of C in C16H41HfN4, bonded to 2 H, N and C; the mean of 5 at 290.61 and 3 at 291.50 in r²SCAN; its sort is unchecked against measurements", "r²SCAN": 290.95, "HSE06": 290.99, "PBEsol": 290.94}], "agreement": {"margin": 0.1, "all methods": {"on_each_member's_sign": {"agree": 2, "disagree": 0}, "on_each_pair's_order": {"agree": 1, "disagree": 0}}, "HSE06 against r²SCAN": {"on_each_member's_sign": {"agree": 2, "disagree": 0}, "on_each_pair's_order": {"agree": 1, "disagree": 0}, "mean_difference": 0.045, "mean_absolute_difference_as_percent_of_the_mean_size": 0.0, "mean_absolute_difference_in_changes_between_members_as_percent_of_their_mean_size": 1.6}, "PBEsol against r²SCAN": {"on_each_member's_sign": {"agree": 2, "disagree": 0}, "on_each_pair's_order": {"agree": 1, "disagree": 0}, "mean_difference": -0.005, "mean_absolute_difference_as_percent_of_the_mean_size": 0.0, "mean_absolute_difference_in_changes_between_members_as_percent_of_their_mean_size": 1.6}}}, {"quantity": "shift from free Hf(NEt2)4's C bonded to 2 H, N and C, in eV", "methods_and_checks": ["Plane-wave PAW DFT in VASP 6.6.1, as the difference of total energies with and without a core hole, corrected on a surface for the hole's periodic images. Each functional takes the same structure, which r²SCAN+rVV10 in our DFT code relaxed, mostly from a learned potential's proposal. Each element's binding energies are tied to one measured line, so the functionals' agreement on their size shows little, and it's their changes between members that test them. The runs have a frozen core, and on our test molecules r²SCAN's 2p shifts of Al, Si, P and S were on average 6 to 7% larger than all-electron PySCF's, by up to 0.6 eV, and some metals' were off by as large a share or more. A small shift whose initial- and final-state parts nearly cancel can be off by a larger one. A member with unlike atoms of an element gives the sort that its note names. Unless the quantity names an element, that atom can be of another element from one member to the next, as the one that binds comes first. Outside metals each face has its own zero, its vacuum level, so a change of binding energy between faces includes that of their potentials, and spectra wouldn't show it as it stands. Members can differ in their site and coverage, and their own records have the known errors."], "members": [{"member": "amorphous Al₂O₃ with 7.2 OH per nm²", "note": "1s of C in C16H41HfN4, bonded to 2 H, N and C; the mean of 1 at -0.59 and 7 at -0.32 in r²SCAN; counted from free Hf(NEt2)4's C bonded to 2 H, N and C (the mean of 8 such atoms, at 290.67 eV in r²SCAN, which lie from 290.57 to 290.90); its sort is unchecked against measurements", "r²SCAN": -0.35, "HSE06": -0.35, "PBEsol": -0.38}, {"member": "amorphous SiO₂ with 4.1 OH per nm²", "note": "1s of C in C16H41HfN4, bonded to 2 H, N and C; the mean of 5 at -0.05 and 3 at 0.83 in r²SCAN; counted from free Hf(NEt2)4's C bonded to 2 H, N and C (the mean of 8 such atoms, at 290.67 eV in r²SCAN, which lie from 290.57 to 290.90); its sort is unchecked against measurements", "r²SCAN": 0.28, "HSE06": 0.28, "PBEsol": 0.26}], "agreement": {"margin": 0.1, "all methods": {"on_each_member's_sign": {"agree": 2, "disagree": 0}, "on_each_pair's_order": {"agree": 1, "disagree": 0}}, "HSE06 against r²SCAN": {"on_each_member's_sign": {"agree": 2, "disagree": 0}, "on_each_pair's_order": {"agree": 1, "disagree": 0}, "mean_difference": 0.0, "mean_absolute_difference_as_percent_of_the_mean_size": 0.0, "mean_absolute_difference_in_changes_between_members_as_percent_of_their_mean_size": 0.0}, "PBEsol against r²SCAN": {"on_each_member's_sign": {"agree": 2, "disagree": 0}, "on_each_pair's_order": {"agree": 1, "disagree": 0}, "mean_difference": -0.025, "mean_absolute_difference_as_percent_of_the_mean_size": 7.9, "mean_absolute_difference_in_changes_between_members_as_percent_of_their_mean_size": 1.6}}}, {"quantity": "shift from free Hf(NEt2)4's C bonded to 3 H and C, in eV", "methods_and_checks": ["Plane-wave PAW DFT in VASP 6.6.1, as the difference of total energies with and without a core hole, corrected on a surface for the hole's periodic images. Each functional takes the same structure, which r²SCAN+rVV10 in our DFT code relaxed, mostly from a learned potential's proposal. Each element's binding energies are tied to one measured line, so the functionals' agreement on their size shows little, and it's their changes between members that test them. The runs have a frozen core, and on our test molecules r²SCAN's 2p shifts of Al, Si, P and S were on average 6 to 7% larger than all-electron PySCF's, by up to 0.6 eV, and some metals' were off by as large a share or more. A small shift whose initial- and final-state parts nearly cancel can be off by a larger one. A member with unlike atoms of an element gives the sort that its note names. Unless the quantity names an element, that atom can be of another element from one member to the next, as the one that binds comes first. Outside metals each face has its own zero, its vacuum level, so a change of binding energy between faces includes that of their potentials, and spectra wouldn't show it as it stands. Members can differ in their site and coverage, and their own records have the known errors."], "members": [{"member": "amorphous Al₂O₃ with 7.2 OH per nm²", "note": "1s of C in C16H41HfN4, bonded to 3 H and C; counted from free Hf(NEt2)4's C bonded to 3 H and C; its sort is unchecked against measurements", "r²SCAN": -0.14, "HSE06": -0.13, "PBEsol": -0.14}, {"member": "amorphous SiO₂ with 4.1 OH per nm²", "note": "1s of C in C16H41HfN4, bonded to 3 H and C; the mean of 1 at -0.80 and 7 at 0.25 in r²SCAN; counted from free Hf(NEt2)4's C bonded to 3 H and C; its sort is unchecked against measurements", "r²SCAN": 0.12, "HSE06": 0.12, "PBEsol": 0.12}], "agreement": {"margin": 0.1, "all methods": {"on_each_member's_sign": {"agree": 2, "disagree": 0}, "on_each_pair's_order": {"agree": 1, "disagree": 0}}, "HSE06 against r²SCAN": {"on_each_member's_sign": {"agree": 2, "disagree": 0}, "on_each_pair's_order": {"agree": 1, "disagree": 0}, "mean_difference": 0.005, "mean_absolute_difference_as_percent_of_the_mean_size": 3.8, "mean_absolute_difference_in_changes_between_members_as_percent_of_their_mean_size": 3.8}, "PBEsol against r²SCAN": {"on_each_member's_sign": {"agree": 2, "disagree": 0}, "on_each_pair's_order": {"agree": 1, "disagree": 0}, "mean_difference": 0.0, "mean_absolute_difference_as_percent_of_the_mean_size": 0.0, "mean_absolute_difference_in_changes_between_members_as_percent_of_their_mean_size": 0.0}}}, {"quantity": "shift from the substrate's own line, of a surface atom that the species has changed, in eV", "methods_and_checks": ["Plane-wave PAW DFT in VASP 6.6.1, as the difference of total energies with and without a core hole, corrected on a surface for the hole's periodic images. Each functional takes the same structure, which r²SCAN+rVV10 in our DFT code relaxed, mostly from a learned potential's proposal. Each element's binding energies are tied to one measured line, so the functionals' agreement on their size shows little, and it's their changes between members that test them. The runs have a frozen core, and on our test molecules r²SCAN's 2p shifts of Al, Si, P and S were on average 6 to 7% larger than all-electron PySCF's, by up to 0.6 eV, and some metals' were off by as large a share or more. A small shift whose initial- and final-state parts nearly cancel can be off by a larger one. A member with unlike atoms of an element gives the sort that its note names. Unless the quantity names an element, that atom can be of another element from one member to the next, as the one that binds comes first. Outside metals each face has its own zero, its vacuum level, so a change of binding energy between faces includes that of their potentials, and spectra wouldn't show it as it stands. Members can differ in their site and coverage, and their own records have the known errors."], "members": [{"member": "amorphous Al₂O₃ with 7.2 OH per nm²", "note": "1s of surface O bonded to Al, and to Hf of the species; its sort is unchecked against measurements", "r²SCAN": -1.46, "HSE06": -1.46, "PBEsol": -1.38}, {"member": "amorphous SiO₂ with 4.1 OH per nm²", "note": "1s of surface O bonded to Si, and to Hf of the species; its sort is unchecked against measurements", "r²SCAN": -1.92, "HSE06": -1.89, "PBEsol": -1.78}], "agreement": {"margin": 0.1, "all methods": {"on_each_member's_sign": {"agree": 2, "disagree": 0}, "on_each_pair's_order": {"agree": 1, "disagree": 0}}, "HSE06 against r²SCAN": {"on_each_member's_sign": {"agree": 2, "disagree": 0}, "on_each_pair's_order": {"agree": 1, "disagree": 0}, "mean_difference": 0.015, "mean_absolute_difference_as_percent_of_the_mean_size": 0.9, "mean_absolute_difference_in_changes_between_members_as_percent_of_their_mean_size": 6.5}, "PBEsol against r²SCAN": {"on_each_member's_sign": {"agree": 2, "disagree": 0}, "on_each_pair's_order": {"agree": 1, "disagree": 0}, "mean_difference": 0.11, "mean_absolute_difference_as_percent_of_the_mean_size": 6.5, "mean_absolute_difference_in_changes_between_members_as_percent_of_their_mean_size": 13.0}}}]}